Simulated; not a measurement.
{"series": "Co in the voids of amorphous equal alloys of Zr", "what_changes": "the other metal", "about": "These values are gathered from the members' own records, and the series may have further members that aren't given here. A pair of members is compared in the methods that have both. The methods disagree on it if two put it in opposite orders, each by more than any stated margin, and it's otherwise too close to tell if one is within that margin. Signs are counted likewise. A percentage is null where the mean size is within the margin. Agreement between methods doesn't show that they're right.", "quantities": [{"quantity": "the mean solution energy of an extra atom that was put into a void, against its element, in eV", "methods_and_checks": ["Plane-wave PAW DFT, on paths that a learned potential proposed, in cells of 100 to 120 atoms that learned potentials quenched. The other methods are single points on them, and PBEsol's and RPBE's are scaled to their own volumes. This missed its check. In 16 scored cases in glasses of metals alone, the main method's mean barrier was on average 48% from the measured activation energy of diffusion (Hahn et al., 1987; Dörner and Mehrer, 1991; Sharma et al., 1994; Faupel et al., 2003; Rigoni et al., 2024), and too low in all, where our mark was 20%. So these single hops' barriers and rates shouldn't be taken for those of long-range diffusion. Changes between guests in one glass were off by a mean of 0.18 eV, or 65% of their measured size, and 8 of the 8 over 0.3 eV had the right sign. Ag's mean barrier in CuZr was 32% over a doubtful measurement that we had set aside beforehand. No solution energy was checked. Sites differ, so in nitrides and carbides a case's mean solution energy has a standard error of about 0.24 eV (34% of its typical size), and its mean barrier one of 0.23 eV (18%). In other hosts those are 0.16 eV (26%) and 0.18 eV (16%)."], "members": [{"member": "amorphous Co₅₀Zr₅₀"}, {"member": "amorphous Ni₅₀Zr₅₀"}, {"member": "amorphous Cu₅₀Zr₅₀"}, {"member": "amorphous Ru₅₀Zr₅₀"}]}, {"quantity": "the mean barrier of the lowest single hop that was found from where it came to rest, in eV", "methods_and_checks": ["Plane-wave PAW DFT, on paths that a learned potential proposed, in cells of 100 to 120 atoms that learned potentials quenched. The other methods are single points on them, and PBEsol's and RPBE's are scaled to their own volumes. This missed its check. In 16 scored cases in glasses of metals alone, the main method's mean barrier was on average 48% from the measured activation energy of diffusion (Hahn et al., 1987; Dörner and Mehrer, 1991; Sharma et al., 1994; Faupel et al., 2003; Rigoni et al., 2024), and too low in all, where our mark was 20%. So these single hops' barriers and rates shouldn't be taken for those of long-range diffusion. Changes between guests in one glass were off by a mean of 0.18 eV, or 65% of their measured size, and 8 of the 8 over 0.3 eV had the right sign. Ag's mean barrier in CuZr was 32% over a doubtful measurement that we had set aside beforehand. No solution energy was checked. Sites differ, so in nitrides and carbides a case's mean solution energy has a standard error of about 0.24 eV (34% of its typical size), and its mean barrier one of 0.23 eV (18%). In other hosts those are 0.16 eV (26%) and 0.18 eV (16%)."], "members": [{"member": "amorphous Co₅₀Zr₅₀"}, {"member": "amorphous Ni₅₀Zr₅₀"}, {"member": "amorphous Cu₅₀Zr₅₀"}, {"member": "amorphous Ru₅₀Zr₅₀"}]}, {"quantity": "the mean energy at that hop's top, against the guest's element, in eV", "methods_and_checks": ["Plane-wave PAW DFT, on paths that a learned potential proposed, in cells of 100 to 120 atoms that learned potentials quenched. The other methods are single points on them, and PBEsol's and RPBE's are scaled to their own volumes. This missed its check. In 16 scored cases in glasses of metals alone, the main method's mean barrier was on average 48% from the measured activation energy of diffusion (Hahn et al., 1987; Dörner and Mehrer, 1991; Sharma et al., 1994; Faupel et al., 2003; Rigoni et al., 2024), and too low in all, where our mark was 20%. So these single hops' barriers and rates shouldn't be taken for those of long-range diffusion. Changes between guests in one glass were off by a mean of 0.18 eV, or 65% of their measured size, and 8 of the 8 over 0.3 eV had the right sign. Ag's mean barrier in CuZr was 32% over a doubtful measurement that we had set aside beforehand. No solution energy was checked. Sites differ, so in nitrides and carbides a case's mean solution energy has a standard error of about 0.24 eV (34% of its typical size), and its mean barrier one of 0.23 eV (18%). In other hosts those are 0.16 eV (26%) and 0.18 eV (16%)."], "members": [{"member": "amorphous Co₅₀Zr₅₀"}, {"member": "amorphous Ni₅₀Zr₅₀"}, {"member": "amorphous Cu₅₀Zr₅₀"}, {"member": "amorphous Ru₅₀Zr₅₀"}]}]}